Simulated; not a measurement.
{"material": "amorphous SiO₂/largely crystalline HfO₂ with an oxide layer of 50% Ga and 50% Li", "family": "dipole layers between amorphous silica and largely crystalline hafnia", "design": {"dopant": "Li", "codopant": "Ga", "share": 50}, "added_cations_1e14_per_cm2": {"Ga": 3.63, "Li": 3.63}, "method": "Learned potentials made this structure. NEP89 quenched the two films, and PET-MAD relaxed them, and then, with every mass set to 25 u, melted the middle of the stack at 5000 K, held it at 3200 K for 4.5 ps, cooled it to 1400 K in 9 ps and then to 100 K, and relaxed it. r²SCAN at 500 eV (PAW, Γ point, dipole correction) then relaxed it for up to 12 steps, towards 0.12 eV/Å. Atoms tagged 0 stayed where the potentials put them, and those tagged 2 moved as one body. The undoped stacks' and crystalline oxides' values were calculated beforehand in the DFT code, with the same PAW files. A threshold shift is the vacuum step of a blank, which is the same stack with a layer of HfO₂, less this stack's.", "check_against_measurements": "This method missed its check: for six elements, differences between mean shifts were 0.32 V off, where 0.25 was allowed and predicting no change gives 0.44. That supports a large change's direction, and not its size. The other quantities are unchecked. No measured shift was compared for Ga. No measured shift was compared for Li.", "limits": "There is no silicon channel, gate metal or fixed charge, and the layer was put at the interface by hand. The potentials have no explicit long-range electrostatics. PET-MAD's energies favour large dipoles more than r²SCAN's do, so it probably exaggerates differences between layers. The slab's free faces can set its gap. The melt's height is fixed by an assumed volume for each oxide, which the added thickness mostly repeats.", "note": "This is one small glass. Its step scatters from glass to glass by 0.6 to 1.2 V, depending on the layer, so only the mean of many is a prediction. A state's shares are as the DFT code divides it among the atoms, and another division would give other shares.", "zero_of_the_shifts": "The blank only adds HfO₂ to HfO₂, which should shift nothing, yet its vacuum step lies 0.26 ± 0.05 V from that of the stack with no layer, for an unknown cause. So the zero of these shifts is unsure by about that much, and those from the blank were mostly more negative than the measured ones.", "threshold_shift_of_all_cells_V": {"mean": -0.603, "standard_error": 0.082, "cells": 127, "mean_from_the_stack_with_no_layer": -0.336}, "r2SCAN": {"vacuum_step_hafnia_less_silica_eV": -1.397, "slab_gap_eV": 4.365, "highest_filled_state_shares": {"O": 0.95, "Si": 0.0, "Hf": 0.04, "Li": 0.0, "Ga": 0.0}, "lowest_empty_state_shares": {"O": 0.44, "Si": 0.01, "Hf": 0.49, "Li": 0.0, "Ga": 0.06}, "threshold_shift_V": -0.221, "largest_force_left_eV_per_angstrom": 0.466, "dopants": {"Ga": {"effective_coordination_number": 3.88, "oxygen_bond_angstrom": 1.859, "share_of_its_oxygens_on_Si": 0.6, "share_of_its_oxygens_on_Hf": 0.47}, "Li": {"effective_coordination_number": 3.39, "oxygen_bond_angstrom": 2.021, "share_of_its_oxygens_on_Si": 0.69, "share_of_its_oxygens_on_Hf": 0.44}}, "Si_O_Si_bridges": 40, "oxygens_on_one_Si": 16, "O_O_bonds": 0}, "structure_from_the_learned_potentials": {"cell_angstrom": [10.5, 10.5, 28.0], "elements": "O O O O O O Si Si O Si Si O Si Si O O O Si O O O O O Si O Si O O O O O O Si O O Si Si Si O Si O O O O Si O O O Si O O Si Si Si O Si O O O Si O Si O O O Si O O O Si O O O Hf O Hf O O Hf O O O O O Hf Hf O O O O O O Hf O Hf O O O O Hf O O O O O O Hf Hf Hf Hf O O Hf O O O Hf Hf O O O Hf O O O Hf Hf Hf O Hf O O O Hf Hf O O Hf O O O O O Hf Li O O Li Ga Li O O O O O O Ga Li Ga Ga", "tags": "0100101101011100000011111000011001011101100101010000111000100011111111112112211222121222121121121111222111121211222221222121222221211211121121111111111111111111", "positions_angstrom": [[6.141, 8.973, 7.39], [1.244, 4.23, 12.593], [9.391, 1.949, 9.15], [10.166, 5.298, 6.344], [0.753, 7.851, 10.086], [6.963, 2.756, 8.503], [8.612, 3.345, 9.567], [9.448, 5.593, 15.421], [1.742, 6.793, 5.572], [4.827, 8.797, 10.505], [8.683, 5.002, 6.95], [8.662, 0.502, 11.217], [3.715, 1.097, 14.88], [6.478, 2.538, 14.058], [5.403, 3.307, 6.545], [3.148, 7.397, 7.749], [1.824, 9.548, 8.073], [3.17, 6.574, 6.344], [3.683, 3.306, 8.523], [4.172, 9.455, 9.14], [4.437, 7.259, 10.277], [9.877, 3.983, 10.632], [0.345, 7.272, 12.703], [3.373, 3.394, 10.113], [4.248, 9.408, 11.873], [0.199, 6.823, 6.095], [8.494, 9.266, 6.666], [4.538, 7.1, 5.616], [6.724, 8.22, 5.095], [4.784, 2.798, 10.854], [2.322, 1.301, 14.006], [7.877, 6.436, 6.729], [0.592, 8.653, 8.66], [3.411, 4.989, 10.366], [10.077, 9.801, 9.144], [9.048, 0.432, 9.632], [0.136, 8.412, 11.51], [7.429, 8.412, 11.91], [7.638, 0.006, 8.904], [0.964, 7.445, 14.233], [1.545, 9.92, 17.373], [3.407, 5.007, 6.596], [8.854, 4.558, 8.524], [4.113, 9.988, 14.908], [5.357, 8.448, 6.033], [2.159, 6.296, 14.343], [4.016, 9.436, 6.375], [6.467, 8.805, 10.626], [8.147, 7.855, 5.884], [7.968, 3.675, 6.265], [6.979, 1.038, 6.557], [7.304, 10.127, 7.378], [0.595, 3.291, 11.438], [4.775, 5.77, 9.924], [7.713, 1.711, 13.346], [4.506, 4.257, 7.512], [0.11, 7.644, 7.496], [5.345, 5.358, 8.425], [8.997, 8.479, 11.425], [3.329, 9.028, 7.824], [9.567, 7.525, 5.116], [6.842, 2.643, 6.893], [7.5, 3.112, 10.827], [9.752, 0.326, 13.901], [5.053, 1.76, 14.145], [9.098, 1.15, 12.655], [5.937, 5.207, 10.891], [5.472, 2.885, 17.881], [7.348, 6.824, 12.283], [6.096, 3.698, 11.379], [0.852, 9.788, 11.892], [1.937, 2.798, 10.569], [10.392, 3.517, 22.903], [4.964, 1.213, 18.803], [6.886, 9.249, 13.204], [10.39, 10.208, 21.378], [5.141, 9.09, 21.09], [6.953, 5.326, 19.033], [5.208, 6.618, 18.836], [5.14, 6.368, 20.891], [5.141, 3.838, 21.081], [6.889, 3.518, 22.901], [3.472, 5.128, 19.296], [8.64, 9.093, 21.085], [3.512, 3.687, 17.423], [6.891, 4.956, 21.371], [10.393, 6.324, 22.843], [10.388, 1.074, 22.855], [10.332, 5.227, 19.243], [1.64, 9.088, 21.086], [0.242, 7.563, 18.681], [4.88, 5.272, 17.324], [1.64, 7.616, 22.475], [3.392, 10.345, 19.217], [3.478, 8.997, 17.486], [8.642, 3.843, 21.089], [5.155, 10.32, 17.381], [3.465, 7.745, 19.056], [1.768, 4.67, 17.389], [6.943, 9.286, 17.671], [5.148, 1.117, 20.894], [8.641, 6.37, 20.888], [3.388, 8.764, 22.905], [6.889, 0.205, 19.227], [8.756, 8.278, 17.411], [6.902, 7.863, 19.079], [4.212, 6.344, 15.593], [1.641, 2.369, 22.48], [6.828, 4.213, 17.07], [5.14, 7.617, 22.478], [8.645, 5.537, 16.867], [10.492, 4.331, 15.39], [10.393, 4.954, 21.372], [3.391, 6.321, 22.847], [1.645, 6.365, 20.889], [10.389, 8.765, 22.902], [3.391, 10.202, 21.377], [1.807, 6.242, 18.662], [6.89, 6.324, 22.846], [6.891, 8.766, 22.904], [8.642, 1.122, 20.894], [1.601, 1.004, 18.768], [1.643, 3.836, 21.085], [10.332, 6.97, 15.318], [3.392, 3.515, 22.902], [3.392, 4.954, 21.372], [8.64, 7.62, 22.473], [5.142, 2.37, 22.476], [3.393, 1.073, 22.846], [8.785, 1.398, 18.677], [1.637, 1.116, 20.897], [8.149, 3.091, 18.07], [1.445, 8.922, 14.54], [6.891, 10.208, 21.379], [1.732, 4.349, 14.47], [10.296, 10.358, 19.257], [8.531, 5.497, 14.119], [8.641, 2.37, 22.48], [5.016, 7.29, 14.003], [0.142, 2.152, 18.18], [6.895, 1.075, 22.854], [3.135, 2.337, 18.898], [8.337, 0.274, 17.086], [8.789, 6.581, 18.743], [6.27, 1.507, 9.669], [6.167, 5.514, 15.407], [2.718, 7.22, 16.768], [8.588, 0.99, 15.357], [10.39, 9.111, 17.801], [9.173, 5.918, 12.314], [7.053, 2.928, 15.492], [6.189, 3.8, 13.012], [10.371, 2.093, 12.268], [3.39, 1.81, 16.324], [3.545, 4.354, 15.329], [5.284, 7.849, 17.011], [5.031, 9.108, 13.521], [10.419, 3.951, 17.755], [6.75, 6.139, 13.837], [1.097, 10.463, 13.588]]}, "structure_after_r2SCAN": {"cell_angstrom": [10.5, 10.5, 28.0], "elements": "O O O O O O Si Si O Si Si O Si Si O O O Si O O O O O Si O Si O O O O O O Si O O Si Si Si O Si O O O O Si O O O Si O O Si Si Si O Si O O O Si O Si O O O Si O O O Si O O O Hf O Hf O O Hf O O O O O Hf Hf O O O O O O Hf O Hf O O O O Hf O O O O O O Hf Hf Hf Hf O O Hf O O O Hf Hf O O O Hf O O O Hf Hf Hf O Hf O O O Hf Hf O O Hf O O O O O Hf Li O O Li Ga Li O O O O O O Ga Li Ga Ga", "tags": "0100101101011100000011111000011001011101100101010000111000100011111111112112211222121222121121121111222111121211222221222121222221211211121121111111111111111111", "positions_angstrom": [[6.141, 8.973, 7.39], [1.267, 4.053, 12.724], [9.391, 1.949, 9.15], [10.166, 5.298, 6.344], [0.843, 7.771, 9.991], [6.963, 2.756, 8.503], [8.654, 3.35, 9.582], [9.616, 5.011, 15.095], [1.742, 6.793, 5.572], [4.914, 8.747, 10.444], [8.683, 5.002, 6.95], [8.699, 0.361, 11.17], [3.803, 0.723, 14.823], [6.535, 2.238, 13.945], [5.403, 3.307, 6.545], [3.148, 7.397, 7.749], [1.824, 9.548, 8.073], [3.17, 6.574, 6.344], [3.683, 3.306, 8.523], [4.172, 9.455, 9.14], [4.466, 7.219, 10.262], [9.921, 3.994, 10.682], [0.525, 7.032, 12.501], [3.372, 3.353, 10.105], [4.404, 9.368, 11.835], [0.199, 6.823, 6.095], [8.494, 9.266, 6.666], [4.538, 7.1, 5.616], [6.724, 8.22, 5.095], [4.792, 2.698, 10.774], [2.444, 0.939, 13.966], [7.877, 6.436, 6.729], [0.592, 8.653, 8.66], [3.42, 4.943, 10.387], [10.077, 9.801, 9.144], [9.056, 0.427, 9.605], [0.266, 8.264, 11.435], [7.582, 8.254, 11.761], [7.638, 0.006, 8.904], [1.259, 7.099, 13.966], [1.855, 9.637, 16.981], [3.407, 5.007, 6.596], [8.854, 4.558, 8.524], [4.164, 9.581, 14.836], [5.357, 8.448, 6.033], [2.607, 6.144, 14.0], [4.016, 9.436, 6.375], [6.562, 8.665, 10.522], [8.147, 7.855, 5.884], [7.968, 3.675, 6.265], [6.979, 1.038, 6.557], [7.304, 10.127, 7.378], [0.633, 3.227, 11.487], [4.785, 5.72, 9.946], [7.754, 1.472, 13.192], [4.506, 4.257, 7.512], [0.11, 7.644, 7.496], [5.345, 5.358, 8.425], [9.148, 8.39, 11.34], [3.329, 9.028, 7.824], [9.567, 7.525, 5.116], [6.842, 2.643, 6.893], [7.538, 3.097, 10.81], [9.857, 0.196, 13.836], [5.176, 1.365, 14.162], [9.182, 0.982, 12.584], [5.896, 5.11, 10.951], [5.69, 2.644, 17.527], [7.591, 6.648, 12.048], [6.089, 3.574, 11.343], [1.007, 9.607, 11.858], [1.946, 2.763, 10.568], [10.705, 3.228, 22.501], [5.268, 0.933, 18.408], [7.054, 9.041, 13.09], [10.704, 9.919, 20.976], [5.454, 8.8, 20.689], [7.24, 5.073, 18.705], [5.551, 6.463, 18.47], [5.453, 6.078, 20.49], [5.454, 3.549, 20.68], [7.202, 3.229, 22.499], [3.62, 4.8, 18.897], [8.954, 8.804, 20.683], [3.77, 3.47, 17.245], [7.204, 4.667, 20.97], [10.706, 6.035, 22.441], [10.702, 0.785, 22.453], [10.638, 4.974, 18.822], [1.953, 8.799, 20.684], [0.529, 7.341, 18.313], [5.146, 5.048, 17.061], [1.953, 7.326, 22.073], [3.732, 10.06, 18.791], [3.796, 8.777, 17.051], [8.955, 3.554, 20.687], [5.549, 10.073, 16.974], [3.778, 7.466, 18.673], [1.982, 4.464, 16.85], [7.317, 9.072, 17.273], [5.462, 0.828, 20.492], [8.954, 6.081, 20.487], [3.701, 8.475, 22.503], [7.22, -0.058, 18.842], [9.096, 7.996, 16.957], [7.262, 7.626, 18.667], [4.499, 6.059, 15.289], [1.954, 2.08, 22.078], [7.066, 3.981, 16.818], [5.453, 7.328, 22.076], [8.847, 5.277, 16.527], [10.458, 3.636, 15.249], [10.706, 4.665, 20.97], [3.704, 6.032, 22.445], [1.958, 6.076, 20.487], [10.702, 8.476, 22.5], [3.704, 9.913, 20.975], [2.083, 6.047, 18.25], [7.203, 6.035, 22.444], [7.204, 8.477, 22.502], [8.955, 0.833, 20.492], [1.966, 0.763, 18.315], [1.956, 3.546, 20.683], [10.861, 6.106, 14.978], [3.705, 3.226, 22.5], [3.705, 4.665, 20.97], [8.953, 7.331, 22.072], [5.455, 2.081, 22.074], [3.706, 0.784, 22.444], [9.139, 1.149, 18.357], [1.95, 0.826, 20.495], [8.423, 2.809, 17.747], [1.361, 8.592, 14.495], [7.204, 9.919, 20.977], [1.844, 4.31, 14.612], [10.649, 10.094, 18.858], [8.74, 5.146, 13.775], [8.954, 2.081, 22.078], [5.292, 7.038, 13.729], [0.477, 1.927, 17.868], [7.208, 0.786, 22.452], [3.468, 2.096, 18.703], [8.739, 0.024, 16.762], [9.122, 6.338, 18.35], [6.226, 1.47, 9.59], [6.44, 5.259, 15.134], [2.988, 6.963, 16.436], [8.821, 1.19, 15.254], [10.688, 8.884, 17.366], [9.379, 5.599, 11.957], [7.254, 2.651, 15.305], [6.132, 3.494, 12.958], [10.394, 1.958, 12.151], [3.503, 1.335, 16.334], [3.769, 4.027, 15.113], [5.575, 7.595, 16.636], [5.219, 8.877, 13.401], [10.594, 3.654, 17.363], [7.01, 5.936, 13.584], [1.154, 10.196, 13.576]]}, "run_times": ["melt and quench of 2 cells with the learned potential PET-MAD, 64 runs (160 atoms): 3,092 to 6,317 s each on 4 vCPUs (AMD EPYC, Intel Xeon).", "r²SCAN relaxation, 128 runs (160 atoms): 94 to 675 s each on 16 vCPUs (AMD EPYC, Intel Xeon).", "HSE06 single point, 4 runs (160 atoms): 408 to 799 s each on 16 vCPUs (AMD EPYC, Intel Xeon)."]}